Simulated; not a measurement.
{"formula": "CeS2Cl5", "space_group": "P1", "property": "effective masses", "method": {"name": "r²SCAN+rVV10 without spin–orbit coupling or phonons, as the bare bands' conductivity masses, averaged over each edge's carriers at 300 K", "program": "The DFT code and BoltzTraP2 26.3.1", "known_error": "We have no test on magnets or on bands as narrow as its holes', whose masses depend strongly on the functional, and whose real carriers often hop as small polarons."}, "notes": ["The layers lie in the ab plane.", "A carrier's mass is the harmonic mean over directions.", "The distance to the next band is the least at one k-point, among the states within 0.1 eV of the edge.", "A density-of-states mass is that of one band with both spins which would hold as many carriers.", "The moments are held in their order, which a real crystal may have lost at 300 K. Another order, even of nearly the same energy, can halve or double a heavy mass.", "Values are capped at 50 mₑ. A heavier mass is only rough, and the interpolation's noise can make it far too light.", "Coordinates of k are in the reciprocal axes of the conventional cell.", "The remaining notes are on the crystal's structure and ground state.", "r²SCAN leaves the 4f electron of trivalent Ce at the Fermi level, which can make an insulator a metal. A partly filled 4f shell has several states in r²SCAN, and a calculation can end in one that is up to 0.1 eV per atom above the lowest.", "Beside the open 4f shell of trivalent Ce, Eu or Yb, the gap in r²SCAN+rVV10 usually opens at the 4f levels, and was 4 to 8 times too narrow in our tests on five oxides.", "r²SCAN+rVV10 can choose the wrong magnetic order, or give one to a crystal that really has none."], "caution": "Some of these results are doubtful; see the notes after them.", "structure": {"cell": {"a": 4.316, "b": 5.395, "c": 10.019, "alpha": 75.06, "beta": 83.56, "gamma": 90.96}, "sites": [["Ce", "1a", 0, 0, 0], ["S", "1a", 0.1006, 0.3872, 0.4142], ["S", "1a", 0.3434, 0.3977, 0.5612], ["Cl", "1a", 0.0611, 0.483, 0.7344], ["Cl", "1a", -0.1119, 0.0197, 0.4538], ["Cl", "1a", 0.4479, -0.0804, 0.1849], ["Cl", "1a", 0.5425, 0.9447, 0.8335], ["Cl", "1a", 0.9635, 0.4645, 0.0731]], "relaxed_in": "r²SCAN+rVV10", "starting_structure": "a calculated one from the Alexandria database"}, "values": {"electron_mass_mₑ": 2.5, "electron_masses_by_direction_mₑ": {"at 22° from a": 1.5, "at 4° from [10−1]": 2.1, "at 3° from the normal to the ac plane": 20}, "electron_mass_within_layers_mₑ": 2.7, "electron_density_of_states_mass_mₑ": 4.1, "effective_density_of_conduction_states_at_300_K_per_cm3": 2.1e+20, "conduction_bottom_at": "near k = (−0.02, 0.17, 0.01)", "distance_to_the_next_conduction_band_of_its_spin_eV": 0.22, "distance_to_the_conduction_bottom_of_the_other_spin_eV": 0.0, "hole_mass_mₑ": "over 50", "hole_masses_by_direction_mₑ": {"along a": "over 50", "at 4° from b": "over 50", "at 4° from the normal to the ab plane": "over 50"}, "hole_mass_within_layers_mₑ": "over 50", "hole_density_of_states_mass_mₑ": 21, "effective_density_of_valence_states_at_300_K_per_cm3": 2.4e+21, "valence_top_at": "zone-boundary point k = (0.5, 0, 0)", "distance_to_the_next_valence_band_of_its_spin_eV": 1.77, "distance_to_the_valence_top_of_the_other_spin_eV": 1.8}, "ground_state": {"method": "r²SCAN+rVV10", "program": "dft", "energy_above_hull_meV_per_atom": 70, "magnetic_order": "ferromagnetic", "kind_of_order_is_decided_in_this_method": false}, "notes_on_the_results": {"notes": ["Holes, whose edge lies at the zone-boundary point k = (0.5, 0, 0): 75 mₑ along a, 3700 at 4° from b and 15000 at 4° from the normal to the ab plane, with a harmonic mean of 220. Within the layers the mass runs from 75 mₑ along a to 3700 along b, with a harmonic mean of 150. Their density-of-states mass, that of one band with both spins which would hold as many carriers as all their valleys do, is 21.1 mₑ. At the edge's own wavevector, the next band of its spin lies 2.23 eV lower. Among the states within 0.1 eV of the edge, that vertical distance falls to about 1.77 eV. The other spin's edge lies about 1.80 eV lower.", "HSE06 puts the valence top at zone-boundary point k = (0.5, −0.5, 0), so the holes' masses may differ from these.", "The gap of these bands, 0.78 eV, is well under HSE06's, 3.18, so their edges may be other states than the real ones, or have other shapes.", "The conduction band may be cerium's 4f, which r²SCAN misplaces.", "The remaining notes are on the crystal's structure and ground state.", "The crystal's relaxation moved far from the starting structure.", "The magnetic order is undecided, since the lowest states are too close to rank with confidence."]}, "run_times": {"this_property": ["r²SCAN+rVV10 single point with band energies, 6 runs (8 atoms, 210 k-points, spin-polarised): from 30 s (bands at 1 k-point) to 66 s (bands at 302 k-points) on 16 vCPUs (Intel Xeon), summing to 4.9 min.", "BoltzTraP2, band interpolation and Boltzmann transport (8 atoms, 6 bands, 554 irreducible k-points): 12 s on 4 vCPUs (Intel Xeon).", "Together these used 79 vCPU-minutes."]}}